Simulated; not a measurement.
{"formula": "Ba3Si2As4", "space_group": "C2/c", "property": "band gap under pressure", "method": {"name": "r²SCAN+rVV10, from cells of slightly less and more volume with the shape and atoms relaxed, at 0 K", "program": "dft", "known_error": "In our tests of r²SCAN on nine mostly stiff crystals without moments, the gap's dE/d ln V was on average 1.0 eV from the measured one and its dE/dP 7 meV per GPa, though a soft crystal's error per GPa can be many times that."}, "caution": "The crystal's structure or ground state is in some doubt; see the notes after the results.", "structure": {"cell": {"a": 9.566, "b": 17.481, "c": 7.718, "beta": 122.58}, "sites": [["Ba", "4e", 0, 0.0565, 0.25], ["Ba", "4e", 0, 0.5659, 0.25], ["Ba", "4e", 0, 0.8097, 0.25], ["Si", "8f", 0.148, 0.3186, 0.3435], ["As", "8f", 0.2394, 0.4276, 0.2545], ["As", "8f", 0.2455, 0.198, 0.2945]], "relaxed_in": "r²SCAN+rVV10", "starting_structure": "a measured one from the Crystallography Open Database"}, "values": {"gap_slope_with_pressure_meV_per_GPa": -36.3, "gap_slope_with_log_volume_eV": 1.57, "least_direct_gap_slope_with_log_volume_eV": 2.35, "hydrostatic_bulk_modulus_GPa": 43.1}, "ground_state": {"method": "r²SCAN+rVV10", "program": "dft", "energy_above_hull_meV_per_atom": 0, "band_gap_eV": 0.99, "magnetic_order": "none"}, "notes_on_the_results": {"notes": ["With 2% less and more volume (steps of 0.02 in ln V), and the shape and atoms relaxed, the pressure changes by +0.90 and −0.82 GPa, which is a bulk modulus of 43.1 GPa. Each 1% of volume changes a by 0.31%, b by 0.32% and c by 0.40%, and the angles too.", "The r²SCAN+rVV10 gap changes by −32 meV when squeezed and by +30 meV when stretched, so dE/d ln V is 1.57 eV and dE/dP is −36.3 meV per GPa.", "The least direct gap changes by −48 meV when squeezed and by +46 meV when stretched, so its dE/d ln V is 2.35 eV and its dE/dP is −54.4 meV per GPa.", "The remaining notes are on the crystal's structure and ground state.", "At its size, the gap in r²SCAN+rVV10 is typically 20 to 40% too narrow, by our tests, and can be under half the real one."]}, "run_times": {"this_property": ["r²SCAN+rVV10 relaxation in a fixed cell, 7 runs (18 atoms, 80 k-points): from 18 s (3 steps) to 33 s (5 steps) on 16 vCPUs, summing to 2.9 min.", "r²SCAN+rVV10 single point with band energies, 3 runs (18 atoms, bands at 41 k-points): from 10 s (3×3×3 k-mesh) to 15 s (48 k-points) on 16 vCPUs (AMD EPYC), summing to 39 s.", "Together these used 57 vCPU-minutes."]}}